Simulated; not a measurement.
{"formula": "Cs2TcF6", "space_group": "P-3m1", "property": "phonon spectrum", "method": {"name": "harmonic phonons by finite displacements in r²SCAN", "program": "The DFT code for the forces and phonopy 4.13 for the interpolation, with our own scripts for the force constants and sums", "known_error": "In our tests of r²SCAN on magnetic insulators, mostly with a U, the highest optical frequency at Γ, without any longitudinal shift, was typically 1% from the measured one and at worst 35% (17 crystals), and the entropy, which lacks the spins' part, up to 22% too low (4)."}, "notes": ["The force constants are from frozen waves at 6 distinct wavevectors, on a superlattice that is at least 9 Å across.", "Its magnetic state has less symmetry than its space group, as has any distortion that comes with it, which can split modes, and where it makes two kinds of one named point, the softer is listed.", "The LO–TO splitting is from Born charges and ε∞ found by perturbation theory with PBEsol+U, on the crystal as relaxed in PBEsol+U, with a U of 3.5 eV on Tc, so the longitudinal modes and the highest frequency are less sure than the rest.", "The optical frequencies at Γ are without the shift of the longitudinal modes.", "On a superlattice under 10 Å across the displacements may be off by 5% or more, since it has few of the long waves on which they rest.", "The sums over the modes are given whether or not the crystal survives to each temperature, and leave out anharmonicity, thermal expansion and the spins' part.", "An instability between the calculated wavevectors could be missed, as could a weak one to a uniform strain.", "The Debye temperature is that of a Debye spectrum with the same mean frequency, and can lie far from the usual one, which rests on the sound waves.", "The dispersion's lines are in the reciprocal axes of the conventional cell, and run from Γ up to the wave that doubles the primitive cell. A point with * is interpolated, which is least sure for the lowest branches, and can make a real mode imaginary. At ζ = 0 the longitudinal modes have their shift for that direction. On a superlattice under 10 Å across, a low mode with * can be off by half or more, as one was in our test of HfVGe. The moments make some equivalent directions unlike. Each line is only one of those, and its indices don't say which.", "The remaining notes are on the crystal's structure and ground state.", "r²SCAN can choose the wrong magnetic order, or give one to a crystal that really has none."], "caution": "The crystal's structure or ground state is in some doubt; see the notes after the results.", "values": {"has_imaginary_modes": false, "highest_frequency_cm-1": 605, "optical_frequencies_at_gamma_cm-1": [58, 69, 69, 70, 85, 85, 90, 90, 95, 195, 195, 217, 224, 224, 227, 233, 263, 263, 504, 504, 537, 546, 546, 588], "highest_longitudinal_frequency_at_gamma_cm-1": 605, "frequencies_at_zone_boundary_cm-1": {"M": [44, 44, 47, 52, 54, 69, 84, 86, 90, 91, 93, 103, 194, 198, 221, 222, 226, 228, 237, 263, 271, 504, 515, 524, 547, 588, 602], "L": [44, 48, 52, 57, 68, 77, 80, 83, 86, 88, 91, 110, 181, 184, 203, 219, 226, 242, 246, 266, 280, 507, 518, 539, 549, 555, 587], "A": [45, 45, 57, 57, 61, 73, 79, 86, 86, 87, 87, 101, 183, 183, 213, 215, 229, 229, 250, 265, 265, 507, 507, 539, 539, 587, 588]}, "dispersion_cm-1": {"(ζ, 0, 0)": {"ζ = 0": [0, 0, 0, 58, 69, 69, 70, 85, 85, 89, 95, 122, 195, 196, 217, 224, 224, 227, 233, 263, 272, 504, 504, 537, 546, 588, 605], "ζ = 1/4*": [25, 25, 49, 56, 62, 64, 71, 84, 88, 91, 100, 113, 195, 197, 219, 223, 226, 229, 233, 263, 272, 504, 508, 532, 547, 588, 604], "ζ = 1/2": [44, 44, 47, 52, 54, 69, 84, 86, 90, 91, 93, 103, 194, 198, 221, 222, 226, 228, 237, 263, 271, 504, 515, 524, 547, 588, 602]}, "(ζ, ζ, 0)": {"ζ = 0": [0, 0, 0, 58, 69, 69, 70, 85, 85, 89, 95, 122, 195, 196, 217, 224, 224, 227, 233, 263, 272, 504, 504, 537, 546, 588, 605], "ζ = 1/3*": [44, 47, 47, 58, 63, 63, 88, 88, 88, 89, 89, 103, 196, 196, 223, 226, 227, 228, 228, 268, 268, 506, 506, 522, 578, 578, 588], "ζ = 1/2": [44, 44, 47, 52, 54, 69, 84, 86, 90, 91, 93, 103, 194, 198, 221, 222, 226, 228, 237, 263, 271, 504, 515, 524, 547, 588, 602]}, "(0, 0, ζ)": {"ζ = 0": [0, 0, 0, 58, 69, 69, 85, 85, 89, 89, 95, 101, 195, 195, 217, 224, 224, 227, 242, 263, 263, 504, 504, 546, 546, 588, 591], "ζ = 1/4*": [27, 27, 42, 60, 66, 66, 86, 86, 88, 88, 95, 98, 189, 189, 216, 218, 227, 227, 248, 264, 264, 505, 505, 543, 543, 586, 591], "ζ = 1/2": [45, 45, 57, 57, 61, 73, 79, 86, 86, 87, 87, 101, 183, 183, 213, 215, 229, 229, 250, 265, 265, 507, 507, 539, 539, 587, 588]}}, "density_of_states": {"bin_width_cm-1": 40, "percent_of_modes": [3, 22, 20, 0, 7, 16, 10, 0, 0, 0, 0, 0, 7, 8, 7, 0]}, "mean_frequency_cm-1": 229, "mean_frequency_by_element_cm-1": {"Cs": 64, "Tc": 261, "F": 279}, "debye_temperature_of_the_mean_frequency_K": 439, "widest_gap_cm-1": 224, "branch_groups": [{"branches": 12, "range_cm-1": [0, 122], "kinetic_energy_percent": {"Cs": 50, "F": 38, "Tc": 12}}, {"branches": 7, "range_cm-1": [181, 250], "kinetic_energy_percent": {"F": 97}}, {"branches": 2, "range_cm-1": [263, 280], "kinetic_energy_percent": {"F": 81, "Tc": 19}}, {"branches": 6, "range_cm-1": [504, 605], "kinetic_energy_percent": {"F": 84, "Tc": 16}}], "zero_point_energy_meV_per_atom": 42.6, "vibrational_free_energy_meV_per_atom": {"50 K": 42, "100 K": 37, "200 K": 16, "298 K": -13, "600 K": -144, "1000 K": -376}, "vibrational_entropy_J_per_K_mol_atoms": {"50 K": 5.6, "100 K": 13.3, "200 K": 24.8, "298 K": 33.0, "600 K": 49.1, "1000 K": 61.6}, "isochoric_heat_capacity_J_per_K_mol_atoms": {"50 K": 8.4, "100 K": 13.9, "200 K": 19.3, "298 K": 21.7, "600 K": 24.0, "1000 K": 24.6}, "isochoric_specific_heat_at_298_K_J_per_g_K": 0.409, "mean_on_site_force_constant_N_per_m": {"Cs": 35, "Tc": 658, "F": 122}, "rms_displacement_along_one_axis_at_298_K_Å": {"Cs": 0.14, "Tc": 0.115, "F": 0.156}, "rms_displacement_along_one_axis_at_0_K_Å": {"Cs": 0.047, "Tc": 0.04, "F": 0.072}, "rms_displacement_by_axis_at_298_K_Å": {"Cs": {"c": 0.149, "perpendicular to c": 0.135}, "Tc": {"c": 0.124, "perpendicular to c": 0.11}, "F": {"c": 0.164, "perpendicular to c": 0.151}}}, "structure": {"cell": {"a": 6.264, "c": 4.984}, "sites": [["Cs", "2d", "1/3", "2/3", 0.2972], ["Tc", "1a", 0, 0, 0], ["F", "6i", 0.1496, 0.8504, 0.7842]], "relaxed_in": "r²SCAN", "starting_structure": "a measured one from the Crystallography Open Database"}, "ground_state": {"method": "r²SCAN", "program": "dft", "energy_above_hull_meV_per_atom": 0, "magnetic_order": "antiferromagnetic"}, "notes_on_the_results": {"notes": ["The zone's boundary is listed only where a wave doubles the cell. The softest mode there has 44% of its kinetic energy on Cs, 29% on F and 27% on Tc.", "The forces are those of its calculated antiferromagnetic order at 0 K.", "The remaining notes are on the crystal's structure and ground state.", "An estimate puts this formula's other structure higher. It rests on a stored DFT result in the DFT code's r²SCAN.", "Without a U, the gap in r²SCAN of a compound with moments on an open d shell can be several times too narrow."]}, "run_times": {"this_property": ["r²SCAN single point, 76 runs (spin-polarised): from 17 s (18 atoms, 64 k-points) to 57 s (36 atoms, 32 k-points) on 16 vCPUs (AMD EPYC), summing to 43 min.", "PBEsol+U single point (18 atoms, 36 k-points, spin-polarised): 15 s on 4 vCPUs (AMD EPYC).", "PBEsol+U single point (18 atoms, 144 k-points, spin-polarised): 12 s on 16 vCPUs (AMD EPYC).", "PBEsol+U relaxation (18 atoms, 36 k-points, spin-polarised, 5 steps): 11 s on 16 vCPUs (AMD EPYC).", "PBEsol+U single point with band energies, 2 runs (18 atoms, 144 k-points, spin-polarised): 12 s (bands at 10 k-points) and 25 s (bands at 65 k-points) on 16 vCPUs (AMD EPYC).", "PBEsol+U DFPT permittivity and Born charges with their ground state (18 atoms, 36 k-points, spin-polarised): 1.9 min on 16 vCPUs (AMD EPYC).", "phonopy, phonon spectrum and thermal properties from given force constants (9 atoms): 6 s on 4 vCPUs (AMD EPYC).", "phonopy, phonon density of states from given force constants (9 atoms): 3 s on 4 vCPUs (AMD EPYC).", "phonopy, phonon dispersion from given force constants (9 atoms): 2 s on 4 vCPUs (AMD EPYC).", "Together these used 12 vCPU-hours."]}}